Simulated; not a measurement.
{"fragment": "cyclo[CH2CH2CHCHCH]", "formula": "C5H7", "face": "ScSi(010)", "about": "Part of a network of reactions for the thermal atomic layer deposition of ScSi on itself. The slab was cut from the crystal at rev-vdW-DF2's lattice (a = 3.975, b = 9.870, c = 3.658 Å), and is 7.6 Å thick, with its lowest 50% of atoms held and Sc and Si outermost. In rev-vdW-DF2 it had the lowest surface energy of 26 endings of 9 low-index faces that aren't polar, each in its smallest cell, at chemical potentials midway between those of the film's equilibria with its two neighbouring solids. In rev-vdW-DF2's tests of this slab with Cl, CO and an adatom, a finer k-mesh than the energies' moved an energy of adsorption by up to 0.01 eV (0.6%), a wider cell (where the site was the same) by 0.007 eV (0.3%), and more held layers by 0.02 eV (1.1%), where the percentages are of those energies' mean size. Its low work function can bring the program's warning of density in the vacuum, but 7.5 Å more vacuum moved the energies of HN(CH₃)₂, CH₃ and Br by at most 0.001 eV (0.1% of their binding).", "method": "Plane-wave PAW DFT. rev-vdW-DF2 made the structures and vibrations, from starts that learned potentials proposed, and r²SCAN+rVV10, optB88-vdW and RPBE are single points on those structures. optB88-vdW is close kin to rev-vdW-DF2, so their agreement shows little, and RPBE has no dispersion, so it binds large fragments too weakly. A star marks what is adsorbed. Each fragment is alone in its cell on a clean face, where a film that grows is crowded and rough. Energies are electronic, with no zero-point energy unless they say so. The slab is Sc32Si32, with its lowest 32 atoms held, in a cell of 1.16 nm² by 25 Å, with a dipole correction. Its k-mesh is 2×2 shifted for structures and 3×3 for energies, which are extrapolated from a Gaussian smearing of 0.2 eV. Each energy had a search for lower electronic states. rev-vdW-DF2's also tested for a magnet, and the other methods have spin only where it found one. Free molecules and solids were relaxed in rev-vdW-DF2 too, in cells and meshes of their own, and each method has one cutoff for them and the slab. Atoms count as bonded within 1.22 times the sum of their covalent radii plus 0.1 Å, and hollows of different stacking aren't told apart. Wavenumbers are with the slab held still, so by the reduced mass the stretch of a bond to one of its atoms is too low, by up to about half where that atom is much the lighter.", "search": "The learned potential PET-MAD relaxed 112 starts, which were made by docking it at random sites. It then tried 96 changes to the lowest. Another learned potential relaxed 144 more starts. DFT relaxed 5 of the proposed structures.", "known_errors": ["Against 9 binding energies of H, O and small molecules on Ru, Rh and Ir, derived from measurements, the mean absolute error was 0.33 eV (29% of the mean size) in rev-vdW-DF2, 0.49 (43%) in r²SCAN+rVV10, 0.33 (29%) in optB88-vdW and 0.29 (25%) in RPBE. In rev-vdW-DF2, all of them were too strong. RPBE's error is mostly that of NH₃ and two alkanes, which it binds too weakly or not at all. In rev-vdW-DF2, 7 differences between them of over 0.2 eV (0.61 on average) were 25% off, and 100% had the right sign. So rev-vdW-DF2 missed our pass mark (0.2 eV and 25%, with differences under 50% off and 85% right in sign). Trends between faces are barely tested. No measured case had a halogen, a precursor or a large ligand, or was on Mo or a compound.", "A random 75 early fragments were searched again, about three times as hard and from another seed. In rev-vdW-DF2 that found a state over 0.1 eV lower (3% of a mean formation energy) in 6 of them, by at most 0.8 eV. The larger ones among them had had about 50 to 65 starts on PET-MAD, where later ones have 112."], "first_starts_that_became_something_else_on_PET-MAD": {"[CH]1[CH]2[CH2][CH2][CH]12*": 1}, "formation_energy_eV": {"reaction": "5 CH4(g) → cyclo[CH2CH2CHCHCH]* + 6.5 H2(g)", "rev-vdW-DF2": 4.11, "r²SCAN+rVV10": 4.69, "optB88-vdW": 3.98, "RPBE": 5.55, "range": "1.57 eV, 34% of their mean size (0.71 eV without RPBE)", "signs": "agree"}, "in_rev-vdW-DF2": {"bonded": "C to 1 Sc (×2)", "bonds_to_the_slab_Å": {"C3–Sc(s)": [2.45], "C11–Sc(s)": [2.44]}, "own_bonds_Å": {"C1–C3": 1.41, "C3–C5": 1.53, "C5–C8": 1.57, "C1–C11": 1.41, "C8–C11": 1.53}, "bader_charge_e": -0.77, "bader_charges_e": {"C1": -0.1, "C3": -0.29, "C5": 0.05, "C8": 0.05, "C11": -0.29}, "work_function_eV": {"clean": 2.93, "with_it": 3.1}, "d_band_centre_of_the_bonded_atoms_when_clean_eV": 1.38, "largest_move_of_a_slab_atom_Å": 0.17, "wavenumbers_cm-1": "56 61 82 154 171 210 212 495 497 667 702 772 799 873 879 918 970 984 1047 1051 1106 1170 1196 1237 1252 1352 1390 1413 1439 2795 2810 2910 2932 3004 3005 3084", "poses_and_their_eV_above_it_on_the_structures_mesh": [["C to 1 Sc (×2)", 0.0], ["C to 1 Sc (×2); C to 2 Sc", 0.02], ["C to 1 Sc (×2)", 0.04], ["C to 2 Sc (×3); C to 1 Sc (×2); H to 1 Sc (×2)", 0.22]], "structure_Å": "C1 0.00 0.00 2.50; H2 -0.80 0.74 2.48; C3 1.36 0.35 2.52; H4 1.66 1.34 2.89; C5 2.14 -0.91 2.94; H6 2.59 -0.78 3.94; H7 2.98 -1.16 2.26; C8 1.07 -2.06 2.94; H9 0.97 -2.52 3.94; H10 1.39 -2.88 2.26; C11 -0.24 -1.39 2.51; H12 -1.20 -1.76 2.89; Sc(s) 1.55 0.98 0.16; Sc(s) -0.86 -1.63 0.16"}, "run_times": ["a search for a fragment's poses with the learned potential PET-MAD (76 atoms): 685 s on 16 vCPUs (Intel Xeon).", "relaxations with a learned potential, and not DFT (76 atoms): 16 s on one shared H100.", "rev-vdW-DF2 relaxation of a slab, 6 runs (64 to 76 atoms): 66 to 595 s each on 16 vCPUs (AMD EPYC, Intel Xeon).", "rev-vdW-DF2 single point on a slab, with a search for lower electronic states, 4 runs (64 to 76 atoms): 26 to 288 s each on 16 vCPUs (AMD EPYC, Intel Xeon).", "r²SCAN+rVV10 single point on a slab, with a search for lower electronic states, 2 runs (64 to 76 atoms): 99 to 206 s each on 16 vCPUs (AMD EPYC, Intel Xeon).", "optB88-vdW single point on a slab, with a search for lower electronic states, 2 runs (64 to 76 atoms): 34 to 48 s each on 16 vCPUs (AMD EPYC).", "RPBE single point on a slab, with a search for lower electronic states, 2 runs (64 to 76 atoms): 48 to 67 s each on 16 vCPUs (Intel Xeon).", "rev-vdW-DF2 force constants of an adsorbate by finite differences in the DFT code, 2 runs (76 atoms): 479 to 911 s each on 16 vCPUs (AMD EPYC, Intel Xeon)."]}